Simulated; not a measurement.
{"formula": "VBO3", "space_group": "R-3c", "property": "relaxed structure and ground state", "method": {"name": "AM05", "program": "VASP 6.6.1", "in_general": "The crystal is relaxed with density functional theory in VASP, a plane-wave PAW code, using AM05, a GGA functional, with spin. DFT starts from a learned potential's guess (PET-MAD or PET-OMat) where that lies near the starting structure, and from the starting structure too where the guess goes far. A few collinear magnetic orders are tried wherever a moment survives, and the relaxation keeps the starting symmetry unless such an order lowers it. All this is at 0 K, for perfectly ordered crystals, without zero-point energy, spin–orbit coupling, a Hubbard U or long-range dispersion forces. VASP gives the energies, forces and stresses, and our own optimiser moves the atoms and the cell, with the stress corrected for the finite cutoff.", "caveats": ["The ground state's runs didn't search the filling of the open d or f shell, so a state of lower energy, perhaps with a gap, may have been missed."]}, "structure": {"cell": {"a": 4.597, "c": 14.436}, "sites": [["V", "6b", 0, 0, 0], ["B", "6a", 0, 0, 0.25], ["O", "18e", 0.3008, 0, 0.25]], "relaxed_in": "AM05", "starting_structure": "a measured one from the Crystallography Open Database", "before_relaxation": {"space_group": "R-3c", "cell": {"a": 4.62, "c": 14.509}, "sites": [["V", "6b", 0, 0, 0], ["B", "6a", 0, 0, 0.25], ["O", "18e", 0.3003, 0, 0.25]]}}, "values": {"volume_Å3_per_atom": 8.81, "density_g_per_cm3": 4.14, "band_gap_eV": 0.0, "magnetic_order": "ferromagnetic", "net_spin_moment_μB_per_formula_unit": 2.0, "largest_atomic_spin_moment_μB": 1.56}, "measured": ["Measured at an unlisted temperature: a = 4.620 Å and c = 14.509 Å (Huppertz and Haberer, Zeitschrift für Naturforschung B 63, 713, 2008; COD 7209472). That crystal was made under high pressure. The relaxed volume is 1.5% smaller. In the measured cell, the relaxed fractional coordinates put every atom within 0.01 Å of its measured place."], "notes_on_the_results": {"notes": ["Relaxed VBO₃: space group R-3c, 10 atoms in the primitive cell, 8.81 Å³ per atom, 4.14 g/cm³", "Neighbours: V has 6 O at 2.01 Å [VO₆ octahedron]. B has 3 O at 1.38 Å. O has 1 B at 1.38 Å and 2 V at 2.01 Å. The shortest V–V distance is 3.58 Å.", "Elemental O couldn't be calculated in AM05, so there is no formation energy.", "Magnetism: ferromagnetic, with a net moment of 2.00 μB per formula unit (μ₀M = 0.529 T). The moments within atomic spheres, whose radii are about 0.4 of each atom's shortest bond and so grow with it, are V 1.56 μB.", "This is the lowest state found from eight collinear starts. On the structure relaxed from parallel spins, rougher runs with fewer k-points give the states these energies in meV per V, by the share of V–V pairs that are opposed: parallel, 0; 1/6 at 3.58 Å and 1/3 at 4.60 Å, +28; 1/3 at 3.58 Å and 2/3 at 4.60 Å, +60; half at 3.58 Å and 2/3 at 4.60 Å, +77; all at 3.58 Å and none at 4.60 Å, +178. With each relaxed and with the full k-points, the best other state of short period lies 58 meV per V higher. An order that turns over less often, as with two layers up and two down, or unevenly, as with one spin in four, lies closer to parallel spins, at +26 meV per V with the full k-points, but isn't counted as the best other state. The list leaves out further states, from +78 up.", "The V ions lie on a symmetry axis with their d level partly filled, and no run started from a Jahn–Teller distortion that alternates from ion to ion. So AM05 could have missed a gap that needs such a distortion, or an order of the orbitals or charges.", "Band gap (AM05): none, so it is a metal. The density of states at the Fermi level, averaged over about 0.1 eV, is 0.37 per eV per atom. Its spin polarisation is 100%, in favour of the majority spin. It is a half-metal: the minority spin has a gap of 3.94 eV, with the Fermi level 2.90 eV above the gap's lower edge."]}, "run_times": {"this_calculation": ["The learned potential PET-OMat, first guess at the structure, which DFT may not use (10 atoms): 8 s on 4 vCPUs (AMD EPYC).", "VASP, AM05 single point, 8 runs (10 atoms): from 21 s (196 k-points, light settings) to 1.9 min (864 k-points, spin-polarised) on 16 vCPUs, summing to 6.8 min.", "VASP, AM05 single point, 7 runs (spin-polarised): from 61 s (20 atoms, 98 k-points, light settings) to 15 min (40 atoms, 216 k-points) on 32 vCPUs, summing to 37 min.", "The learned potential PET-OMat, finite-difference Hessian to precondition DFT's relaxation, 4 runs: from 9 s (10 atoms) to 12 s (40 atoms) on 4 vCPUs, summing to 42 s.", "VASP, AM05 relaxation (10 atoms, 245 k-points, spin-polarised, 4 steps): 3.0 min on 16 vCPUs (AMD EPYC).", "VASP, AM05 relaxation, 3 runs (spin-polarised): from 6.3 min (20 atoms, 120 k-points, 3 steps) to 50 min (40 atoms, 72 k-points, 4 steps) on 32 vCPUs, summing to 69 min.", "VASP, AM05 single point with band energies (10 atoms, 864 k-points, bands at 174 k-points, spin-polarised): 3.0 min on 16 vCPUs (AMD EPYC).", "Together these used 60 vCPU-hours."]}}